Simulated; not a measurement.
{"formula": "V5Mo", "space_group": "C2/m", "property": "Bader charges", "method": {"name": "r²SCAN, with Bader's analysis of the density", "program": "our DFT code", "known_error": "In our tests on over 100 crystals, our DFT code's and VASP's mean charges of an element differed by 0.01 e in the median, and by about 0.3 e at most, in perchlorates, where our DFT code's match a calculation with all the electrons."}, "notes": ["Sites are numbered by element in the order of the structure's list, and are given only where an element's atoms differ by 0.05 e or more.", "A Bader charge is not an oxidation state: in a salt it's usually smaller, and in an alloy it also counts how the atoms share the space.", "Our own script averages the atoms' charges, and gives any maximum of the density on a bond between two like atoms of a non-metal or metalloid to those atoms.", "Electrons between the atoms, as in an electride, count as an atom's unless the density has a maximum there."], "caution": "The crystal's structure or ground state is in some doubt; see the notes after the results.", "values": {"mean_charges_e": {"V": 0.23, "Mo": -1.15}, "charges_of_unlike_sites_e": {"V1": 0.18, "V2": 0.21, "V3": 0.28}, "mean_basin_volumes_Å3": {"V": 12.6, "Mo": 19.5}}, "structure": {"cell": {"a": 9.078, "b": 4.224, "c": 5.341, "beta": 126.08}, "sites": [["V", "2a", 0, 0, 0], ["V", "4i", 0.3316, 0, 0.6764], ["V", "4i", 0.3352, 0, 0.1754], ["Mo", "2c", 0, 0, 0.5]], "relaxed_in": "r²SCAN", "starting_structure": "a calculated one from the Alexandria database"}, "ground_state": {"method": "r²SCAN", "program": "our DFT code", "energy_above_hull_meV_per_atom": 3, "magnetic_order": "antiferromagnetic"}, "notes_on_the_results": {"notes": ["The remaining notes are on the crystal's structure and ground state.", "DFT often gives a metal weak moments that the real one lacks, so this one's may not be real."]}, "run_times": {"this_property": ["Our DFT code, r²SCAN single point with Bader charges (6 atoms, 1,152 k-points, spin-polarised): 64 s on 16 vCPUs (AMD EPYC)."]}}